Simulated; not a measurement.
{"formula": "Mg2NbN3", "space_group": "C2/c", "property": "point defect", "of": {"defect": "Li on Mg's site"}, "method": {"name": "r²SCAN supercell at one k-point, searched from several starting structures in PBEsol, corrected for its size, and set against HSE06's band edges", "program": "VASP 6.6.1, with our DFT code for the band edges and the permittivity, and pydefect 0.10.1 for the correction", "known_error": "Twenty-four acceptors' levels were 0.26 eV from measured ones on average, and mostly too deep; formation energies were 0.5 eV off for Schottky and Frenkel pairs, nearly all in halides, and a like calculation of neutral oxygen vacancies was 0.8 eV off."}, "notes": ["Charges from +1 to −1 were calculated, in a supercell of 72 atoms whose images lie 9.5 Å apart. There, at one mean-value k-point, away from Γ, VASP relaxed nine defect structures with PBEsol, and then, with r²SCAN, the best at each charge that the defect held. A relaxation stops, often at its first step in the second functional, once it is predicted to gain under 4 meV more in the first or 8 meV in the second, and that gain is counted. One that runs out of steps may have up to 50 meV left. The size correction (after Kumagai and Oba) uses a static permittivity of 11 to 76 by axis.", "Only the nearest neighbours are listed, so longer bonds may be left out.", "The remaining notes are on the crystal's structure and ground state.", "The gap in r²SCAN is typically 20 to 30% too narrow, by our tests."], "caution": "Some of these results are doubtful; see the notes after them.", "values": {"host_band_gap_eV": 2.31, "stable_charges": [0, -1], "transition_levels": [{"charges": "0/-1", "above_valence_band_eV": 0.02, "below_conduction_band_eV": 2.29, "kind": "shallow acceptor"}], "formation_energy_with_fermi_level_at_valence_band_top_eV": {"0": 2.08, "-1": 2.1}, "formation_energy_with_fermi_level_in_mid_gap_eV": 0.95, "growth_for_these_energies": {"favours_the_defect": "most", "chemical_potentials_from_elements_at_0_K_eV": {"Li": -0.66, "Mg": -1.17}, "in_equilibrium_with": ["N₂ gas at 1000 K and 1 bar", "solid MgNb₂N₃ from our own calculations", "solid Li₇NbN₄"]}}, "structure": {"cell": {"a": 9.485, "b": 6.153, "c": 5.7, "beta": 117.83}, "sites": [["Mg", "8f", 0.1649, 0.0806, 0.0772], ["Nb", "4e", 0, 0.4106, 0.25], ["N", "4e", 0, 0.0995, 0.25], ["N", "8f", 0.1563, 0.4303, 0.0736]], "relaxed_in": "r²SCAN", "starting_structure": "a calculated one from the Materials Project"}, "ground_state": {"method": "r²SCAN", "program": "our DFT code", "energy_above_hull_meV_per_atom": 0, "magnetic_order": "none"}, "notes_on_the_results": {"notes": ["Aligned by the mean electrostatic potential, HSE06's valence-band top lies 0.48 eV below r²SCAN's, and its conduction-band bottom 0.25 eV above r²SCAN's, whose gap is 1.58 eV with the supercell's settings. Unless it is said below, a deep level stays put while those edges move, so its depth changes by that edge's shift.", "The level (0/−1) is shallow: no deeper state of its hole was found by a search that began in PBEsol, and a hydrogen-like model with a calculated band mass of 0.65 free-electron masses binds it by roughly 0.02 eV.", "At a charge of −1, it has 5 N at 2.16 to 2.27 Å, where Mg had 5 N at 2.10 to 2.23 Å.", "With the Fermi level at the valence-band top, the formation energy is 3.14 eV at a charge of +1. By these runs that charge is never stable, and in a larger cell the defect may not keep it.", "N₂ is taken as no richer than at 1000 K and 1 bar, and all else is at 0 K. With the Fermi level less than 0.20 eV below the conduction-band bottom its energy is below zero, so it would form until it had pushed the Fermi level back."]}, "run_times": {"this_property": ["Our DFT code, r²SCAN single point (12 atoms, 60 k-points): 6 s on 4 vCPUs (Intel Xeon 6975P-C).", "Our DFT code, HSE06 single point with band energies (12 atoms, 60 k-points, bands at 5 k-points): 46 s on 16 vCPUs (AMD EPYC).", "Our DFT code, r²SCAN single point with band energies (12 atoms, 5×5×5 k-mesh, bands at 4 k-points): 9 s on 4 vCPUs (AMD EPYC).", "Our DFT code, r²SCAN DFPT Γ-point phonons, permittivity and Born charges with their ground state (12 atoms, 105 k-points, further k-points of its own for the field's response): 44 s on 16 vCPUs (Intel Xeon).", "pydefect, finite-size charge corrections, 13 runs: 1 to 4 s each on 4 vCPUs (AMD EPYC), summing to 36 s.", "Its runs, timed or not, include those on the perfect crystal, and any on an element, but not those behind its hull of competing phases."]}}